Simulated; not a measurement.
{"formula": "Mn3Al2Si3O12", "space_group": "Ia-3d", "property": "relaxed structure and ground state", "method": {"name": "PBE+U (U = 3.9 eV on Mn)", "program": "dft", "in_general": "The crystal is relaxed with density functional theory in a plane-wave PAW code, using PBE+U, with spin. That is PBE, a GGA functional, with Dudarev's U of 2.4 eV on V, 2.8 eV on Cr, 3.9 eV on Mn, 3.5 eV on Fe, 3.32 eV on Co, 6.2 eV on Ni, 4.38 eV on Mo and 6.2 eV on W. DFT starts from a learned potential's guess (PET-MAD or PET-OMat) where that lies near the starting structure, and from the starting structure too where the guess goes far. A few collinear magnetic orders are tried wherever a moment survives, and the relaxation keeps the starting symmetry unless such an order, or an order of the orbitals, lowers it. All this is at 0 K, for perfectly ordered crystals, without zero-point energy, spin–orbit coupling or long-range dispersion forces. Each U acts on the metal's d orbitals, made orthogonal to its neighbours' orbitals. The values are those that Wang et al. use (2021, Sci. Rep. 11, 15496), but we refitted V's, Cr's and Fe's to measured enthalpies, since theirs act on other orbitals and are too strong on these. With a U the d electrons can settle in several states. So where a magnetic ion's electrons have a choice of orbitals, or a magnet has little or no gap, the DFT code searches for the lowest state within the cell. Where its orbitals have less symmetry than the crystal, the atoms are free to follow.", "caveats": ["The reference energies of O₂, F₂, Cl₂ and each metal with a U, and most values of U, were fitted to measured formation enthalpies, which may have included this crystal's."]}, "values": {"volume_Å3_per_atom": 10.17, "density_g_per_cm3": 4.04, "formation_energy_eV_per_atom": -2.865, "band_gap_eV": 3.84, "least_direct_gap_eV": 3.9, "magnetic_order": "antiferromagnetic", "net_spin_moment_μB_per_formula_unit": 0.0, "largest_atomic_spin_moment_μB": 4.36}, "structure": {"cell": {"a": 11.763}, "sites": [["Mn", "24c", 0.125, 0, 0.25], ["Al", "16a", 0, 0, 0], ["Si", "24d", 0.375, 0, 0.25], ["O", "96h", 0.035, 0.0468, 0.6522]], "relaxed_in": "PBE+U (U = 3.9 eV on Mn)", "starting_structure": "a measured one from the Crystallography Open Database", "before_relaxation": {"space_group": "Ia-3d", "cell": {"a": 11.615}, "sites": [["Mn", "24c", 0.125, 0, 0.25], ["Al", "16a", 0, 0, 0], ["Si", "24d", 0.375, 0, 0.25], ["O", "96h", 0.0348, 0.0479, 0.6523]]}}, "measured": ["Measured at 298 K: a = 11.615 Å (Rodehorst et al., American Mineralogist 87, 542, 2002; COD 9002692). The relaxed volume is 3.9% larger. In the measured cell, the relaxed fractional coordinates put every atom within 0.02 Å of its measured place."], "notes_on_the_results": {"notes": ["Relaxed Mn₃Al₂Si₃O₁₂: space group Ia-3d, 80 atoms in the primitive cell, 10.17 Å³ per atom, 4.04 g/cm³", "Neighbours: Mn has 8 O (4 at 2.27 and 4 at 2.45 Å). Al has 6 O at 1.92 Å [AlO₆ octahedron]. Si has 4 O at 1.66 Å [SiO₄ tetrahedron, angles 101 to 114°]. O has 1 Si at 1.66 Å, 1 Al at 1.92 Å (Si–O–Al 134°) and 2 Mn at 2.27 and 2.45 Å. The shortest Mn–Si distance is 2.94 Å, Mn–Al 3.29 Å, Al–Si 3.29 Å, Mn–Mn 3.60 Å and Si–Si 3.60 Å.", "Formation energy: −2.865 eV per atom, from Mn's fitted energy, fcc Al (space group Fm-3m), Si (space group Fd-3m) and O₂'s fitted energy.", "Magnetism: undecided, since the lowest states are too close to rank with confidence. One has a net moment of 5.0 μB per formula unit, and the results here are for another, which is antiferromagnetic, with no net moment. Spins are opposed in 2/3 of the Mn–Mn pairs at 3.60 Å. The moments within atomic spheres, whose radii are about 0.4 of each atom's shortest bond and so grow with it, are Mn ±4.36 μB.", "This is the lowest state found from 21 collinear starts. On the structure relaxed from parallel spins, rougher runs with fewer k-points give the states these energies in meV per Mn, by the share of Mn–Mn pairs that are opposed: this order (2/3 at 3.60 Å, 1/3 at 5.50 Å, 2/3 at 5.88 Å and 2/3 at 6.58 Å), −4.8; 2/3 at 3.60 Å, 1/3 at 5.50 Å, all at 5.88 Å and half at 6.58 Å, −4.8; 2/3 at 3.60 Å, 5/12 at 5.50 Å, 2/3 at 5.88 Å and half at 6.58 Å, −4.5; 2/3 at 3.60 Å, 1/3 at 5.50 Å, 2/3 at 5.88 Å and 1/3 at 6.58 Å, −4.5; parallel, 0. With the full k-points, and relaxed only where that promised a gain, this state lies 4.8 meV per Mn below parallel spins. Relaxing this order promised next to no gain, so its structure is the one to which the parallel start relaxed. The gap depends on the order: in PBE+U and on the same k-points, the other state, with a net moment of 5.0 μB per formula unit, has a gap that is 0.10 eV narrower. The list leaves out further states, from −4.3 up.", "Occupations of the d shells' natural orbitals, out of 1 for each spin, with U = 3.9 eV on Mn: Mn, majority 1.00 × 5 and minority 0.07, 0.06, 0.04, 0.03, 0.01.", "Band gap (PBE+U): 3.84 eV, indirect, from H to Γ. The least direct gap is 3.90 eV, at Γ."]}, "run_times": {"this_calculation": ["The learned potential PET-OMat, first guess at the structure, which DFT may not use (80 atoms): 19 s on 4 vCPUs (Intel Xeon).", "PBE+U single point, 13 runs (spin-polarised): from 14 s (80 atoms, 3×3×3 k-mesh) to 68 s (80 atoms, 4×4×4 k-mesh) on 16 vCPUs, summing to 6.9 min.", "PBE+U single point, 14 runs (80 atoms, 2×2×2 k-mesh, spin-polarised, light settings): 26 to 43 s each on 4 vCPUs (AMD EPYC), summing to 8.3 min.", "PBE+U relaxation (80 atoms, 3×3×3 k-mesh, spin-polarised, 6 steps): 23 s on 16 vCPUs (AMD EPYC).", "PBE+U single point with band energies, 2 runs (80 atoms, 4×4×4 k-mesh, spin-polarised): 71 s (bands at 8 k-points) and 91 s (bands at 14 k-points) on 16 vCPUs (AMD EPYC).", "Together these used 3.2 vCPU-hours."]}}